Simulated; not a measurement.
{"formula": "Hf2TiInB", "space_group": "P4/mmm", "property": "optical response and colour of a metal", "method": {"name": "r²SCAN", "program": "dft", "known_error": "In our tests on 21 metals, its reflectance near 633 nm missed the measured one by 4 percentage points in the median, but by 19 to 28 in copper, TiN and AuAl₂, and in an earlier test by 38 in VN."}, "notes": ["The spectrum is that of independent particles, without local fields or spin–orbit coupling. The free electrons' damping isn't calculated, but taken as 0.1 eV. The transitions between bands are smeared by 0.1 eV, and their lifetimes, which would smooth peaks and dips, are left out.", "A reflectance is a flat surface's at normal incidence, and the colour is that of its mirror reflection in daylight. They and ε are means over polarisations. The film is free-standing and has that mean ε, and the sunlight is AM1.5G. The sphere is far smaller than the wavelength, and a value for a range is a mean over photon energy.", "These are the figures of the magnetic order that is given, and can change much with that order. The plasma energy and colour can be far off if the moments are false."], "caution": "Some of these results are doubtful; see the notes after them.", "values": {"unscreened_plasma_energy_of_free_electrons_eV": null, "polarisation_of_plasmon_and_onset": "none, as they are those of the mean ε", "lowest_plasmon_eV": null, "interband_onset_eV": null, "reflectance_percent": {"450 nm": 53, "550 nm": 51, "633 nm": 47, "650 nm": 47}, "permittivity_at_633_nm": {"ε1": 16, "ε2": 17}, "interband_ε2": {"0.5 eV": 58, "0.75 eV": 20, "1 eV": 9.2, "1.25 eV": 8.9, "1.5 eV": 13, "2 eV": 17, "3 eV": 22, "5 eV": 8.2}, "colour_CIELAB": {"L*": 76, "a*": -3, "b*": -3, "C*": 4}, "sunlight_absorbed_by_an_opaque_piece_percent": 52, "daylight_through_a_10_nm_film_percent": 19, "width_of_hyperbolic_range_eV": 0.0, "absorption_of_a_small_sphere_in_water_um2_per_um3": {"400 to 700 nm": 8.4, "700 to 1350 nm": 3.6}, "mean_interband_ε2_from_800_to_2500_nm": 17}, "structure": {"cell": {"a": 4.577, "c": 4.364}, "sites": [["Hf", "2e", 0, 0.5, 0.5], ["Ti", "1a", 0, 0, 0], ["In", "1c", 0.5, 0.5, 0], ["B", "1b", 0, 0, 0.5]], "relaxed_in": "r²SCAN", "starting_structure": "a calculated one from the Alexandria database"}, "ground_state": {"method": "r²SCAN", "program": "dft", "energy_above_hull_meV_per_atom": 33, "magnetic_order": "antiferromagnetic"}, "notes_on_the_results": {"notes": ["In this method it is a semimetal, whose few free carriers depend on how the Fermi level is smeared. Their plasma energy comes out about 1.2 eV (1.3 across c and 0.9 along c), which is too rough to count as a value, and the plasmon gets none either.", "Up to 8 eV, the mean ε₂ of the transitions between bands has local peaks of 25 at 2.4 eV and 9.3 at 5.6 eV. It is already over 1 at 0.3 eV, the lowest energy that is looked at, so no onset is given.", "At 633 nm, depending on the polarisation, it reflects 47% across c and 45% along c, a contrast of 2 points.", "Between 0.5 and 5 eV, a small sphere of it in water absorbs with its most prominent peak at 4.32 eV, where its cross-section for each volume is 61 μm² per μm³ and ε is −2.1 + 7.3i for the polarisation that absorbs most. The sphere's plasmon needs ε₁ near −3.5 and a small ε₂.", "From 5.22 eV to 5.62 eV, ε₁ is negative for one polarisation and positive for another, and that is the widest of several such stretches. But to count as hyperbolic it has to be larger in size than ε₂ in both, and no such range is 0.05 eV wide. Within that stretch it comes nearest at 5.43 eV, where ε is −0.66 + 8.9i across c and 0.73 + 9.6i along c.", "The remaining notes are on the crystal's structure and ground state.", "Only some starts reach its moments, and DFT often gives such a metal moments that the real one lacks, so this one's may not be real."]}, "run_times": {"this_property": ["r²SCAN single point with independent-particle optics (10 atoms, 8×8×8 k-mesh, 165 bands, k·p interpolation between the k-points, spin-polarised): 99 s on 16 vCPUs (AMD EPYC)."]}}